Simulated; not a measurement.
{"formula": "Fe2PtI8", "space_group": "C2/m", "property": "orbital make-up of the electronic states", "method": {"name": "r²SCAN+U+rVV10 (U = 2.5 eV on Fe), with Löwdin's projections of the states", "program": "our DFT code", "known_error": "In our tests on eleven compounds of Cr to Ni, VASP's U, which acts on other orbitals than our DFT code's, gave the d states 1 to 9 points more of the valence edge, in one made the lowest empty state another band's, and moved the d states' centre up by up to 0.4 eV and the anion's p down by up to 0.6 in the five where those were compared, while another choice of orbitals often changes a share by 10 to 60% of itself."}, "notes": ["Our DFT code projects the states on free atoms' orbitals, made orthogonal by Löwdin's method, and our own script averages over energy, so counts and shares are approximate.", "A shell's centre is the mean energy of the middle 80% of its filled states, over all its element's atoms, and its marks are the means around their 10% and 90% points. Its count includes its share of the bonds, so a formally empty shell has one too.", "Energies are from the valence-band top, and states are counted down to −12 eV, or −17 for I 5p. A shell may have gaps between its marks, so its centre is a mean and needn't be a level. Weight in a distant band can pull a mark far out, and the centre too.", "The U lowers the filled states of the shell that it acts on and raises the empty ones, so these figures depend on its size.", "The shares of the highest filled and the lowest empty state are means over any states that are degenerate with them. Those within 0.3 eV can differ, since a flatter band nearby can outweigh that state.", "The rest of the states lies in shells that aren't named, such as most elements' outer s, or in no orbital, as between the atoms. Most metals' empty p shells aren't projected on, so their neighbours' counts and shares take in part of that weight.", "These states are calculated without spin–orbit coupling, which would split I 5p and Pt 5d.", "The remaining notes are on the crystal's structure and ground state.", "In our tests on five chlorides and bromides, the gap in r²SCAN with a U was up to 1.5 eV too narrow.", "With spin–orbit coupling a gap in r²SCAN+U+rVV10 is usually too narrow, so it needn't be nearer the real one than the gap without.", "r²SCAN+U+rVV10 can choose the wrong magnetic order, or give one to a crystal that really has none."], "caution": "The crystal's structure or ground state is in some doubt; see the notes after the results.", "values": {"filled_shells": {"Fe 3d": {"electrons_per_atom": 6.1, "centre_eV": -5.6, "lower_mark_eV": -6.5, "upper_mark_eV": -1.5}, "Pt 5d": {"electrons_per_atom": 8.9, "centre_eV": -1.99, "lower_mark_eV": -4.5, "upper_mark_eV": -0.3}, "I 5p": {"electrons_per_atom": 5.3, "centre_eV": -1.95, "lower_mark_eV": -4.1, "upper_mark_eV": -0.5}}, "shares_within_0.3_eV_of_the_valence_band_top_percent": {"I 5p": 68, "Pt 5d": 26, "Fe 3d": 3, "the rest": 2}, "shares_within_0.3_eV_of_the_conduction_band_bottom_percent": {"Fe 3d": 64, "I 5p": 31, "Pt 5d": 2, "the rest": 4}, "shares_of_the_highest_filled_state_percent": {"I 5p": 65, "Pt 5d": 30, "Fe 3d": 3, "the rest": 2}, "shares_of_the_lowest_empty_state_percent": {"Fe 3d": 70, "I 5p": 27, "the rest": 3}}, "structure": {"cell": {"a": 13.611, "b": 8.29, "c": 7.567, "beta": 95}, "sites": [["Fe", "4i", 0.2062, 0, 0.3376], ["Pt", "2a", 0, 0, 0], ["I", "4i", 0.1575, 0, 0.6503], ["I", "4i", 0.3879, 0, 0.3175], ["I", "8j", 0.1163, 0.2274, 0.1431]], "relaxed_in": "r²SCAN+U+rVV10 (U = 2.5 eV on Fe)", "starting_structure": "a calculated one, made by putting other elements into a structure from the Materials Project or the Crystallography Open Database and relaxing it with the learned potential PET-OMat"}, "ground_state": {"method": "r²SCAN+U+rVV10", "program": "our DFT code", "energy_above_hull_meV_per_atom": 131, "magnetic_order": "antiferromagnetic"}, "notes_on_the_results": {"notes": ["The remaining notes are on the crystal's structure and ground state.", "The crystal's relaxation moved far from the starting structure.", "The ground state's band edges weren't searched for again with spin–orbit coupling, so its gap with that may be too wide."]}, "run_times": {"this_property": ["Our DFT code, r²SCAN+U+rVV10 single point with density of states (22 atoms, 4×4×4 k-mesh, 8×8×8 k-mesh for the density of states, spin-polarised): 11 min on 16 vCPUs (Intel Xeon)."]}}